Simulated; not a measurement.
{"formula": "Ca3Al3TaSi2O14", "space_group": "P321", "property": "refractive index and optical absorption", "method": {"name": "r²SCAN by independent particles, moved to HSE06's gap, without excitons, local fields, phonons or spin–orbit coupling", "program": "dft", "known_error": "In our tests on 54 crystals with direct gaps over 1.2 eV, it missed the refractive index measured below the gap by 3% on average, while Abbe numbers were about a quarter too high, and absorption near the edge was often only half the measured."}, "notes": ["The onsets share the error of HSE06's gap. In our tests on 35 oxides of early transition metals to which it gave over 4 eV, HSE06's gap was always wider than the measured one, mostly an edge of absorption, by 1.0 eV on average.", "The remaining notes are on the crystal's structure and ground state.", "In a wide-gap oxide of Ti, V, Nb, Ta, Mo or W, the gap in r²SCAN is typically 0 to 15% below the measured edge of absorption, by our tests."], "values": {"refractive_index_at_long_wavelengths": 1.73, "electronic_permittivity": 3.0, "refractive_index_at_589_nm": 1.75, "refractive_index_at_589_nm_by_polarisation": {"across c": 1.74, "along c": 1.77}, "birefringence_at_long_wavelengths": 0.024, "birefringence_at_589_nm": 0.026, "abbe_number": 55, "onset_of_direct_absorption_at_1_per_μm_eV": 6.52, "onset_above_band_gap_eV": 0.09, "onset_of_direct_absorption_at_10_per_μm_eV": 6.52, "direct_absorption_at_589_nm_per_μm": 0, "efficiency_of_an_ideal_solar_cell_0.5_μm_thick_by_direct_absorption_percent": 0.0}, "structure": {"cell": {"a": 8.02, "c": 4.909}, "sites": [["Ca", "3e", 0.4231, 0, 0], ["Al", "3f", 0.7428, 0, 0.5], ["Ta", "1a", 0, 0, 0], ["Si", "2d", "1/3", "2/3", 0.456], ["O", "2d", "1/3", "2/3", 0.7816], ["O", "6g", 0.0918, 0.227, 0.7586], ["O", "6g", 0.1551, 0.6833, 0.3199]], "relaxed_in": "r²SCAN", "starting_structure": "a calculated one from the Materials Cloud three-dimensional crystals database, as copied in the data set Massive Atomic Diversity"}, "ground_state": {"method": "r²SCAN", "program": "dft", "energy_above_hull_meV_per_atom": 13, "magnetic_order": "none"}, "notes_on_the_results": {"notes": ["Every transition is moved up by 1.16 eV, which makes the least direct gap 6.52 eV, as in HSE06. The band gap in HSE06 is 6.43 eV, and without phonons nothing is absorbed between the two.", "The transition across r²SCAN's least direct gap, at Γ, is allowed: its Kane energy 2|p|²/m is 1.1 eV, as a mean over polarisations (0.00 across c and 3.4 along c).", "Some polarisation reaches 1 per μm at 6.52 eV, and at 6.60 eV all of them do, a spread of 0.09 eV. By axis, it is first reached at 6.60 eV across c and 6.52 eV along c.", "Up to 14 eV, the mean ε₂, smoothed, has peaks of 1.9 at 7.0 eV, 3.7 at 10.6 eV and 3.1 at 12.2 eV."]}, "run_times": {"this_property": ["HSE06 single point with band energies (23 atoms, 36 k-points, bands at 4 k-points): 1.7 min on 16 vCPUs (AMD EPYC).", "r²SCAN single point with independent-particle optics, 2 runs (23 atoms, 72 k-points): 13 s (1 k-point for the optics, 61 empty bands) and 40 min (83 empty bands) on 4 vCPUs (AMD EPYC).", "Together these used 3.1 vCPU-hours."]}}